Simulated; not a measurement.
{"formula": "Co2PS3", "space_group": "P2_1", "property": "electric field gradients and quadrupole couplings", "method": {"name": "r²SCAN", "program": "dft", "known_error": "In our tests on 74 crystals, none a known magnet or with a U, 83 quadrupole couplings lay typically 10% from the measured ones, but small ones can be far off, and in four salts with nearly degenerate d orbitals Fe's Mössbauer splittings were mostly 1.6 to 3 times too large."}, "notes": ["The gradients are for atoms at rest. Vzz is the tensor's principal value of largest size. A coupling is the size of eQVzz/h, for the isotope's tabulated quadrupole moment Q (Stone, IAEA, INDC(NDS)-0833, 2021). A site's number counts its element's sites in the structure's order.", "The gradients are those of the magnetic state, whose order, uneven filling of the orbitals or slight distortion can give a site a gradient or an asymmetry that the structure's symmetry forbids. Where it makes a site's atoms differ, the largest is given. An NQR line leaves out the hyperfine field of that order, which would split it.", "The remaining notes are on the crystal's structure and ground state.", "Without a U, r²SCAN can turn an insulating sulfide or selenide with moments into a metal, as r²SCAN did GaV₄S₈ in our tests, though most such metals had no gap in HSE06 either.", "r²SCAN can give a metal moments that are too large, or that the real one lacks, and can choose the wrong order."], "caution": "Some of these results are doubtful; see the notes after them.", "structure": {"cell": {"a": 5.414, "b": 5.465, "c": 5.506, "beta": 90.76}, "sites": [["Co", "2a", 0.0005, 0, 0.2455], ["Co", "2a", 0.496, 0.5036, 0.2489], ["P", "2a", 0.1115, 0.6172, 0.1341], ["S", "2a", 0.1115, 0.8893, 0.6377], ["S", "2a", 0.383, 0.1143, 0.1395], ["S", "2a", 0.3847, 0.3915, 0.6419]], "relaxed_in": "r²SCAN", "starting_structure": "a calculated one from the Materials Project"}, "values": {"sites": {"Co1": {"Vzz_1e21_V_per_m2": -3.44, "asymmetry": 0.76, "Vzz_axis": "at 74° to its shortest bond (to S)", "isotope": "59Co", "quadrupole_coupling_size_MHz": 34.9, "highest_NQR_line_MHz": 7.03}, "Co2": {"Vzz_1e21_V_per_m2": -2.24, "asymmetry": 0.2, "Vzz_axis": "at 63° to its shortest bond (to P)", "isotope": "59Co", "quadrupole_coupling_size_MHz": 22.7, "highest_NQR_line_MHz": 4.85}, "P": {"Vzz_1e21_V_per_m2": 9.66, "asymmetry": 0.08}, "S1": {"Vzz_1e21_V_per_m2": 7.92, "asymmetry": 0.18, "isotope": "33S", "quadrupole_coupling_size_MHz": 13.3, "highest_NQR_line_MHz": 6.68}, "S2": {"Vzz_1e21_V_per_m2": 16.6, "asymmetry": 0.16, "isotope": "33S", "quadrupole_coupling_size_MHz": 27.9, "highest_NQR_line_MHz": 14.0}, "S3": {"Vzz_1e21_V_per_m2": 16.5, "asymmetry": 0.09, "isotope": "33S", "quadrupole_coupling_size_MHz": 27.7, "highest_NQR_line_MHz": 13.9}}}, "ground_state": {"method": "r²SCAN", "program": "dft", "energy_above_hull_meV_per_atom": 36, "magnetic_order": "ferromagnetic"}, "notes_on_the_results": {"notes": ["By Löwdin's projections, Co1's d orbitals hold 7.86 electrons, and dxy + dx²−y² − (dxz + dyz)/2 − dz² is −0.12, with z along the axis of Vzz; Co2's d orbitals hold 7.84 electrons, and dxy + dx²−y² − (dxz + dyz)/2 − dz² is −0.11, with z along the axis of Vzz. These counts move charge from anions to cations, so they compare only between sites with like neighbours, and to about 0.03 electron. A positive imbalance makes Vzz more positive, but uneven p orbitals, which aren't counted, often outweigh it.", "At P, S1, S2 and S3, a coarser mesh of k-points may change the gradient by up to a quarter, or by 0.04 × 10²¹ V/m² where it is small."]}, "run_times": {"this_property": ["r²SCAN single point with electric field gradients, 2 runs (12 atoms, spin-polarised): 74 s (540 k-points) and 2.3 min (1,152 k-points) on 16 vCPUs (AMD EPYC).", "r²SCAN single point (12 atoms, 588 k-points, spin-polarised): 1.7 min on 16 vCPUs (AMD EPYC).", "Together these used 85 vCPU-minutes."]}}